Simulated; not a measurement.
{"series": "SH on the dangling bonds in a stack of HfO₂ on Si(001)", "what_changes": "the site", "about": "These values are gathered from the members' own records, and the series may have further members that aren't given here. A pair of members is compared in the methods that have both. The methods disagree on it if two put it in opposite orders, each by more than any stated margin, and it's otherwise too close to tell if one is within that margin. Signs are counted likewise. A percentage is null where the mean size is within the margin. Agreement between methods doesn't show that they're right.", "quantities": [{"quantity": "the binding energy against the free atoms or radicals, in eV, with the Fermi level at mid-gap in Si", "methods_and_checks": ["Plane-wave PAW DFT, with waves that fade out about a cutoff of 510 eV and end at 561, the one k-point (¼, ¼, ¼) and 0.01 eV of Gaussian smearing. The meta-GGA r²SCAN and the screened hybrid HSE06 each relaxed all the atoms, at a fixed lattice. The learned potential PET-MAD proposed the forms. Each defect is in its lowest held charge, and a group such as OH is whole unless a note says otherwise. A layer's band edges are calculated apart, in the same functional on a k-mesh, and lined up by the potential at its inner atoms. They are the bulk material's, and lack a thin layer's confinement, though a monolayer's are those of the lone sheet. A crystal's have r²SCAN's shift from spin–orbit coupling, which nothing else has, and a glass's lie in the tails of its bands. Against 10 measured activation energies of H₂'s reaction with dangling bonds and of the H's loss, with zero-point terms, HSE06 was 0.35 eV off on average (16% of their size). That missed our marks, but beat predicting no change between like cases. The others' mean misses were: HISS 0.36 eV (17%), r²SCAN 0.39 eV (18%). At the Si and Ge of a channel, its barriers counted from H₂ in the gas were on average 0.33 eV too low (21%), and its energies to free an H atom 0.48 eV too high (18%). Some of the measured barriers count from H₂ dissolved in the oxide, which could move that first error by 0.1 eV (6%) either way. Those are all in Si, SiGe, SiC or SiO₂, and no other material's, passivant's or step's energy was checked. r²SCAN's anharmonic X–H stretches were on average 2.6% from 12 measured ones, some of them on free surfaces. That failed our check, as it did no better between like cases than predicting no change. Against 10 measured levels of dangling bonds at Si and SiC under SiO₂, HSE06 was 0.58 eV off on average (28% of the gap). That failed our check, as it did no better between like cases than predicting no change. On Si its +1/0 levels were on average 0.31 eV too low (28%), and its 0/−1 levels 0.13 eV too high (12%). On SiC those of a C adatom over a second-layer C, which may not be the measured centre, were 2.01 eV too high (62%). Against 46 measured levels of main-group defects in bulk crystals, placed in the middle of such stacks' channels, HSE06 gave a value for 43, and was 0.13 eV off on average (7% of the gap). That missed our marks, but beat predicting no change between like cases. Against 24 measured levels of transition metals placed likewise, HSE06 was 0.18 eV off on average (13% of the gap). That passed our check. Against 9 measured levels in insulators, which are less surely assigned, HSE06 gave a value for 7, and was 0.54 eV off on average (8% of the insulator's calculated gap), mostly too low. That missed our marks, but beat predicting no change between like cases. Against 36 measured valence offsets at insulators, HSE06 was 0.73 eV off on average (36% of their size), mostly too low. That missed our marks, but beat predicting no change between like cases. HSE06's isotropic hyperfine couplings were a median of 22% from 9 measured ones. That missed our marks, but beat predicting no change between like cases. For HfO₂ on Si(001), the HSE06 barrier for holes from Si into amorphous HfO₂, as a mean over its interfaces, is 0.20 eV (8%) under the median of 6 laboratories' measurements, which span 0.6 eV. For HfO₂ on Si(001), the HSE06 barrier for electrons from the valence edge of Si into amorphous HfO₂, as a mean over its interfaces, is 0.07 eV (2%) under one laboratory's measurement. "], "members": [{"member": "a dangling bond on Si, backed by three Si, at H111, 0.6 Å into the Si from interface 1, the upper (001) face of Si under HfO₂", "note": "The stack was built round an H atom at this site, so a larger passivant may have less room than one that was there as the insulator grew. Bare: In r²SCAN charge +1 lies 0.39 eV lower, by its relaxation alone, once the defect has moved to a site nearby, which isn't counted here.", "HSE06": 2.13, "HISS": 2.19, "r²SCAN": 2.26}, {"member": "a dangling bond on Si, backed by three Si, at H124, 0.7 Å into the Si from interface 2, the lower (001) face of Si under HfO₂", "note": "At mid-gap HSE06 has the charge −1 when bare, and 0 with the passivant. The stack was built round an H atom at this site, so a larger passivant may have less room than one that was there as the insulator grew. In HSE06 the passivant isn't only a cap, as it also bonds to other atoms: in charge 0, Hf169. Such a charge's energies aren't those of one bond. With the passivant: In r²SCAN charge 0 lies 0.47 eV lower, by its relaxation alone, once the defect has moved to a site nearby, which isn't counted here.", "HSE06": 3.08, "HISS": 3.3, "r²SCAN": 3.24}, {"member": "a dangling bond on Si, backed by two Si and one O, at H113, 0.5 Å into the Si from interface 1, the upper (001) face of Si under HfO₂", "note": "The stack was built round an H atom at this site, so a larger passivant may have less room than one that was there as the insulator grew. In HSE06 the passivant isn't only a cap, as it also bonds to other atoms: in charge 0, Hf146 and Hf163. Such a charge's energies aren't those of one bond.", "HSE06": 2.91, "HISS": 2.99, "r²SCAN": 3.05}, {"member": "a dangling bond on Si, backed by two Si and one O, at H122, 0.6 Å into the Si from interface 2, the lower (001) face of Si under HfO₂", "note": "The stack was built round an H atom at this site, so a larger passivant may have less room than one that was there as the insulator grew. In HSE06 the passivant isn't only a cap, as it also bonds to other atoms: in charge 0, Hf179. Such a charge's energies aren't those of one bond.", "HSE06": 3.2, "HISS": 3.32, "r²SCAN": 3.33}], "agreement": {"margin": 0.05, "all methods": {"on_each_member's_sign": {"agree": 4, "disagree": 0}, "on_each_pair's_order": {"agree": 5, "disagree": 0, "too_close_to_tell": 1}}, "HISS against HSE06": {"on_each_member's_sign": {"agree": 4, "disagree": 0}, "on_each_pair's_order": {"agree": 5, "disagree": 0, "too_close_to_tell": 1}, "mean_difference": 0.12, "mean_absolute_difference_as_percent_of_the_mean_size": 4.2, "mean_absolute_difference_in_changes_between_members_as_percent_of_their_mean_size": 15.4}, "r²SCAN against HSE06": {"on_each_member's_sign": {"agree": 4, "disagree": 0}, "on_each_pair's_order": {"agree": 6, "disagree": 0}, "mean_difference": 0.14, "mean_absolute_difference_as_percent_of_the_mean_size": 4.9, "mean_absolute_difference_in_changes_between_members_as_percent_of_their_mean_size": 3.0}}}, {"quantity": "the energy that passivation takes up, in eV, with atoms exchanged with their elements and the Fermi level at mid-gap in Si", "methods_and_checks": ["Plane-wave PAW DFT, with waves that fade out about a cutoff of 510 eV and end at 561, the one k-point (¼, ¼, ¼) and 0.01 eV of Gaussian smearing. The meta-GGA r²SCAN and the screened hybrid HSE06 each relaxed all the atoms, at a fixed lattice. The learned potential PET-MAD proposed the forms. Each defect is in its lowest held charge, and a group such as OH is whole unless a note says otherwise. A layer's band edges are calculated apart, in the same functional on a k-mesh, and lined up by the potential at its inner atoms. They are the bulk material's, and lack a thin layer's confinement, though a monolayer's are those of the lone sheet. A crystal's have r²SCAN's shift from spin–orbit coupling, which nothing else has, and a glass's lie in the tails of its bands. Against 10 measured activation energies of H₂'s reaction with dangling bonds and of the H's loss, with zero-point terms, HSE06 was 0.35 eV off on average (16% of their size). That missed our marks, but beat predicting no change between like cases. The others' mean misses were: HISS 0.36 eV (17%), r²SCAN 0.39 eV (18%). At the Si and Ge of a channel, its barriers counted from H₂ in the gas were on average 0.33 eV too low (21%), and its energies to free an H atom 0.48 eV too high (18%). Some of the measured barriers count from H₂ dissolved in the oxide, which could move that first error by 0.1 eV (6%) either way. Those are all in Si, SiGe, SiC or SiO₂, and no other material's, passivant's or step's energy was checked. r²SCAN's anharmonic X–H stretches were on average 2.6% from 12 measured ones, some of them on free surfaces. That failed our check, as it did no better between like cases than predicting no change. Against 10 measured levels of dangling bonds at Si and SiC under SiO₂, HSE06 was 0.58 eV off on average (28% of the gap). That failed our check, as it did no better between like cases than predicting no change. On Si its +1/0 levels were on average 0.31 eV too low (28%), and its 0/−1 levels 0.13 eV too high (12%). On SiC those of a C adatom over a second-layer C, which may not be the measured centre, were 2.01 eV too high (62%). Against 46 measured levels of main-group defects in bulk crystals, placed in the middle of such stacks' channels, HSE06 gave a value for 43, and was 0.13 eV off on average (7% of the gap). That missed our marks, but beat predicting no change between like cases. Against 24 measured levels of transition metals placed likewise, HSE06 was 0.18 eV off on average (13% of the gap). That passed our check. Against 9 measured levels in insulators, which are less surely assigned, HSE06 gave a value for 7, and was 0.54 eV off on average (8% of the insulator's calculated gap), mostly too low. That missed our marks, but beat predicting no change between like cases. Against 36 measured valence offsets at insulators, HSE06 was 0.73 eV off on average (36% of their size), mostly too low. That missed our marks, but beat predicting no change between like cases. HSE06's isotropic hyperfine couplings were a median of 22% from 9 measured ones. That missed our marks, but beat predicting no change between like cases. For HfO₂ on Si(001), the HSE06 barrier for holes from Si into amorphous HfO₂, as a mean over its interfaces, is 0.20 eV (8%) under the median of 6 laboratories' measurements, which span 0.6 eV. For HfO₂ on Si(001), the HSE06 barrier for electrons from the valence edge of Si into amorphous HfO₂, as a mean over its interfaces, is 0.07 eV (2%) under one laboratory's measurement. "], "members": [{"member": "a dangling bond on Si, backed by three Si, at H111, 0.6 Å into the Si from interface 1, the upper (001) face of Si under HfO₂", "note": "The stack was built round an H atom at this site, so a larger passivant may have less room than one that was there as the insulator grew. Bare: In r²SCAN charge +1 lies 0.39 eV lower, by its relaxation alone, once the defect has moved to a site nearby, which isn't counted here.", "HSE06": -0.78, "HISS": -0.95, "r²SCAN": -0.82}, {"member": "a dangling bond on Si, backed by three Si, at H124, 0.7 Å into the Si from interface 2, the lower (001) face of Si under HfO₂", "note": "At mid-gap HSE06 has the charge −1 when bare, and 0 with the passivant. The stack was built round an H atom at this site, so a larger passivant may have less room than one that was there as the insulator grew. In HSE06 the passivant isn't only a cap, as it also bonds to other atoms: in charge 0, Hf169. Such a charge's energies aren't those of one bond. With the passivant: In r²SCAN charge 0 lies 0.47 eV lower, by its relaxation alone, once the defect has moved to a site nearby, which isn't counted here.", "HSE06": -1.73, "HISS": -2.07, "r²SCAN": -1.8}, {"member": "a dangling bond on Si, backed by two Si and one O, at H113, 0.5 Å into the Si from interface 1, the upper (001) face of Si under HfO₂", "note": "The stack was built round an H atom at this site, so a larger passivant may have less room than one that was there as the insulator grew. In HSE06 the passivant isn't only a cap, as it also bonds to other atoms: in charge 0, Hf146 and Hf163. Such a charge's energies aren't those of one bond.", "HSE06": -1.57, "HISS": -1.75, "r²SCAN": -1.61}, {"member": "a dangling bond on Si, backed by two Si and one O, at H122, 0.6 Å into the Si from interface 2, the lower (001) face of Si under HfO₂", "note": "The stack was built round an H atom at this site, so a larger passivant may have less room than one that was there as the insulator grew. In HSE06 the passivant isn't only a cap, as it also bonds to other atoms: in charge 0, Hf179. Such a charge's energies aren't those of one bond.", "HSE06": -1.86, "HISS": -2.08, "r²SCAN": -1.89}], "agreement": {"margin": 0.05, "all methods": {"on_each_member's_sign": {"agree": 4, "disagree": 0}, "on_each_pair's_order": {"agree": 5, "disagree": 0, "too_close_to_tell": 1}}, "HISS against HSE06": {"on_each_member's_sign": {"agree": 4, "disagree": 0}, "on_each_pair's_order": {"agree": 5, "disagree": 0, "too_close_to_tell": 1}, "mean_difference": -0.227, "mean_absolute_difference_as_percent_of_the_mean_size": 15.3, "mean_absolute_difference_in_changes_between_members_as_percent_of_their_mean_size": 16.2}, "r²SCAN against HSE06": {"on_each_member's_sign": {"agree": 4, "disagree": 0}, "on_each_pair's_order": {"agree": 6, "disagree": 0}, "mean_difference": -0.045, "mean_absolute_difference_as_percent_of_the_mean_size": 3.0, "mean_absolute_difference_in_changes_between_members_as_percent_of_their_mean_size": 3.5}}}]}